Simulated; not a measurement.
{"formula": "Cs2AgInCl6", "space_group": "Fm-3m", "property": "the gap and the moments in a hybrid functional", "method": {"name": "a hybrid functional, starting from the crystal as relaxed in r²SCAN+rVV10", "program": "dft", "settings": {"hybrid": "PBE0"}, "run_in": "PBE0", "as_run": ["The DFT code calculated the crystal as relaxed in r²SCAN+rVV10, with no atom moved, in PBE0, which has 25% exact exchange at every range, with the rest of exchange and correlation from PBE."], "in_general": "Bands and any moments are made self-consistent in the hybrid from the ground state's magnetic order, with atoms held and without spin–orbit coupling. The less a crystal screens, the more exact exchange it needs. In our tests against 125 nonmagnetic solids' measured gaps, HSE06 was mostly nearer where PBE0 gave under 5 eV, which averaged 0.5 too wide. PBE0 was nearer above. Beyond 6.5 eV both fell short. The DFT code gives the levels and the moments, and our own scripts find the band edges among them."}, "notes": ["The DFT code calculated the crystal as relaxed in r²SCAN+rVV10, with no atom moved, in PBE0, which has 25% exact exchange at every range, with the rest of exchange and correlation from PBE."], "structure": {"cell": {"a": 10.423}, "sites": [["Cs", "8c", 0.25, 0.25, 0.25], ["Ag", "4a", 0, 0, 0], ["In", "4b", 0.5, 0.5, 0.5], ["Cl", "24e", 0.2576, 0, 0]], "relaxed_in": "r²SCAN+rVV10", "starting_structure": "a measured one from the Crystallography Open Database"}, "values": {"band_gap_by_PBE0_in_eV": 3.07}, "notes_on_the_results": {"notes": ["Band gap (PBE0): 3.07 eV, direct, at Γ. r²SCAN+rVV10's own gap is 1.54 eV, and direct."]}, "run_times": {"this_calculation": ["PBE0 single point with band energies (10 atoms, 3×3×3 k-mesh, bands at 2 k-points): 39 s on 16 vCPUs (Intel Xeon)."]}}